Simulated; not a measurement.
{"material": "amorphous Al₀.₆Hf₀.₄O₁.₇ on Si", "family": "amorphous insulators on silicon, germanium and other cubic channels", "design": {"channel": "Si", "host": "Al", "guest": "Hf", "share": 0.4, "nitrogen": 0}, "what": "one periodic stack of amorphous Al₀.₆Hf₀.₄O₁.₇ and Si(001), with two interfaces", "formula": "Al28Hf19O96Si88", "method": "A stack is periodic, with two abrupt interfaces on Si(001), and has no native oxide, interlayer, hydrogen or fixed charge. The insulator has just enough extra anions to take the electrons of the faces' cut bonds. The insulator was melted and quenched between the faces by the learned potential PET-MAD, with every mass set to 25 u, under restraints that keep the channel whole, its back bonds free of anions, the anions apart and the film unpolarised. Then r²SCAN relaxed it for up to about eight steps at one k-point, with the channel's inner planes held, and lined up the two sides by the potentials at their atoms. The insulator's edges are medians over 6 cells of the glass alone, which PET-MAD quenched and r²SCAN relaxed. They are from PBE0 with 1/ε∞ of exact exchange, in one snapshot of PET-MAD's zero-point and 300 K vibrations. The channel's edges are HSE06's at r²SCAN's lattice, with the valence edge raised as spin–orbit coupling raises r²SCAN's. The code is our DFT code, but for the channel's lattice and spin–orbit shift and the glass's ε∞, which are VASP's.", "check_against_measurements": {"summary": "This method failed its check, against internal photoemission from one group on 12 channels and photoemission from seven groups on silicon. Between channels, a change in the insulator's conduction edge over the channel's valence edge was 0.68 eV off (root mean square), where 0.5 was allowed and predicting no change gives 0.70. A change of insulator was 0.69 eV off for electrons, against 0.64, and 0.87 for holes, against 0.92. Without silica, both were about twice as far off as predicting no change. Against internal photoemission, the conduction edges of insulators other than silica lay 0.5 eV too low on silicon, on average, and 0.5 eV too high on germanium. Barriers for holes were 0.7 eV too high on average, and Al₂O₃'s and HfO₂'s on silicon 0.9 to 2.3 eV too high. Nine of the alloy channels weren't compared, SiGe among them. The channel's gap, which the barrier for electrons subtracts, is unchecked, as are the density, the permittivity and the bonds.", "properties": {}}, "caveats": ["The potential feels no long-range field, and it sets where the ions near the interface end up, and so the interface's dipole. Melting eight pairs again in r²SCAN moved their mean barriers by up to 0.7 eV, and the standard errors leave that out.", "A stack has a gap if r²SCAN gives it over 0.3 eV at its one k-point. The others are averaged in, and the mean is unsound if they are the majority.", "By our own rule, a cell is partly crystallised if its cations' strongest Bragg peak is over half a perfect crystal's. Glassy ones have 0.15 to 0.4 of it, and some lie between.", "The hybrid's gaps of these glasses can miss those of real films by about 2 eV either way. Silica's is 9.9 eV against a measured 8.9 (Afanas'ev and Stesmans, 2000)."], "why_null": "On silicon, melts by this potential put the conduction edges of Al₂O₃, AlN and ZrO₂ 0.9 to 1.7 eV below those from internal photoemission, so such melts' barriers are left null where the cations are mostly Al or mostly Zr.", "against_photoemission": "This very pair wasn't compared. In the check's Al₂Hf₂O₇ on Si, the insulator's conduction edge over the channel's valence edge is 0.76 eV below one group's measured value, and the barrier for holes is 1.77 eV above one group's measured value. This design may miss by another amount.", "this_stack": {"electron_barrier_ev": null, "hole_barrier_ev": null, "r2scan_gap_at_one_k_point_ev": 1.07}, "mean_of_all_stacks": {"electron_barrier_ev": null, "hole_barrier_ev": null, "percent_with_a_gap": 100.0}, "partly_crystallised": false, "strongest_bragg_peak_of_the_cations": 0.217, "mean_atom_of_the_channel_faces": {"bonds_to_insulator_anions": 2.0, "bonds_to_insulator_cations": 0.0, "bonds_along_the_face": 0.0, "share_with_under_four_bonds": 0.0}, "largest_force_left_ev_angstrom": 0.079, "quench_ps": 13.8, "structure_from_learned_potential": {"lattice_angstrom": [[10.88, 0.0, 0.0], [0.0, 10.88, 0.0], [0.0, 0.0, 31.474]], "sites_fractional": [["Si", 0.0223, 0.0201, 0.4328], ["Si", 0.2324, 0.2253, 0.4341], ["Si", 0.9879, 0.4918, 0.439], ["Si", 0.2784, 0.7715, 0.433], ["Si", 0.4944, 0.9684, 0.4335], ["Si", 0.7948, 0.2695, 0.4382], ["Si", 0.5238, 0.5212, 0.4278], ["Si", 0.7249, 0.7292, 0.4312], ["Si", 0.1271, 0.3785, 0.3932], ["Si", 0.385, 0.123, 0.3934], ["Si", 0.1302, 0.8753, 0.3912], ["Si", 0.3793, 0.6295, 0.3873], ["Si", 0.6384, 0.3698, 0.3928], ["Si", 0.8866, 0.132, 0.3887], ["Si", 0.6262, 0.8699, 0.3855], ["Si", 0.8792, 0.6256, 0.3921], ["Si", 0.0065, 0.2564, 0.3455], ["Si", 0.2535, 0.0032, 0.3474], ["Si", 0.0012, 0.752, 0.3477], ["Si", 0.2511, 0.5, 0.3472], ["Si", 0.5047, 0.2518, 0.3485], ["Si", 0.7546, 0.0037, 0.3468], ["Si", 0.5, 0.7509, 0.343], ["Si", 0.7545, 0.4999, 0.3472], ["Si", 0.125, 0.125, 0.3025], ["Si", 0.375, 0.375, 0.3025], ["Si", 0.125, 0.625, 0.3025], ["Si", 0.375, 0.875, 0.3025], ["Si", 0.625, 0.125, 0.3025], ["Si", 0.875, 0.375, 0.3025], ["Si", 0.625, 0.625, 0.3025], ["Si", 0.875, 0.875, 0.3025], ["Si", 0.0, 0.0, 0.2593], ["Si", 0.25, 0.25, 0.2593], ["Si", 0.0, 0.5, 0.2593], ["Si", 0.25, 0.75, 0.2593], ["Si", 0.5, 0.0, 0.2593], ["Si", 0.75, 0.25, 0.2593], ["Si", 0.5, 0.5, 0.2593], ["Si", 0.75, 0.75, 0.2593], ["Si", 0.125, 0.375, 0.216], ["Si", 0.375, 0.125, 0.216], ["Si", 0.125, 0.875, 0.216], ["Si", 0.375, 0.625, 0.216], ["Si", 0.625, 0.375, 0.216], ["Si", 0.875, 0.125, 0.216], ["Si", 0.625, 0.875, 0.216], ["Si", 0.875, 0.625, 0.216], ["Si", 0.0, 0.25, 0.1728], ["Si", 0.25, 0.0, 0.1728], ["Si", 0.0, 0.75, 0.1728], ["Si", 0.25, 0.5, 0.1728], ["Si", 0.5, 0.25, 0.1728], ["Si", 0.75, 0.0, 0.1728], ["Si", 0.5, 0.75, 0.1728], ["Si", 0.75, 0.5, 0.1728], ["Si", 0.125, 0.125, 0.1296], ["Si", 0.375, 0.375, 0.1296], ["Si", 0.125, 0.625, 0.1296], ["Si", 0.375, 0.875, 0.1296], ["Si", 0.625, 0.125, 0.1296], ["Si", 0.875, 0.375, 0.1296], ["Si", 0.625, 0.625, 0.1296], ["Si", 0.875, 0.875, 0.1296], ["Si", 0.9973, 0.0013, 0.0873], ["Si", 0.2537, 0.2498, 0.0863], ["Si", 0.9916, 0.5046, 0.0859], ["Si", 0.2486, 0.7554, 0.0862], ["Si", 0.4928, 0.0038, 0.0859], ["Si", 0.7473, 0.2561, 0.0854], ["Si", 0.4964, 0.5013, 0.0855], ["Si", 0.7501, 0.7501, 0.0856], ["Si", 0.1268, 0.3807, 0.0475], ["Si", 0.3721, 0.127, 0.0388], ["Si", 0.1231, 0.8827, 0.0431], ["Si", 0.3718, 0.6304, 0.043], ["Si", 0.6205, 0.3806, 0.0403], ["Si", 0.8739, 0.1258, 0.0445], ["Si", 0.62, 0.8775, 0.0457], ["Si", 0.8643, 0.6232, 0.0383], ["Si", 0.0171, 0.2428, 0.0066], ["Si", 0.2172, 0.0291, 0.9963], ["Si", 0.0161, 0.737, 0.0027], ["Si", 0.2214, 0.5268, 0.003], ["Si", 0.5216, 0.2327, 0.9973], ["Si", 0.725, 0.0198, 0.004], ["Si", 0.5096, 0.7447, 0.001], ["Si", 0.7079, 0.5275, 0.9923], ["O", 0.9503, 0.9257, 0.804], ["Al", 0.3497, 0.4004, 0.5016], ["Hf", 0.1375, 0.0922, 0.9004], ["Hf", 0.1928, 0.2607, 0.6377], ["O", 0.4682, 0.035, 0.8928], ["O", 0.9003, 0.7674, 0.6071], ["O", 0.1656, 0.3062, 0.7968], ["Al", 0.4852, 0.4614, 0.6443], ["Al", 0.347, 0.489, 0.5775], ["O", 0.082, 0.1055, 0.84], ["O", 0.0131, 0.3185, 0.6177], ["O", 0.6777, 0.1794, 0.7988], ["O", 0.8879, 0.3841, 0.4498], ["O", 0.2597, 0.5132, 0.5311], ["Al", 0.8573, 0.5504, 0.7603], ["Hf", 0.9002, 0.8668, 0.736], ["Al", 0.8705, 0.0871, 0.5092], ["O", 0.4631, 0.7896, 0.8593], ["O", 0.628, 0.1274, 0.991], ["Al", 0.9184, 0.1951, 0.639], ["O", 0.7466, 0.4157, 0.768], ["O", 0.2656, 0.2703, 0.4851], ["Hf", 0.9867, 0.4114, 0.8308], ["O", 0.8797, 0.5579, 0.82], ["O", 0.7421, 0.5942, 0.7207], ["O", 0.9503, 0.3281, 0.971], ["O", 0.9514, 0.987, 0.4757], ["O", 0.5343, 0.0902, 0.672], ["Hf", 0.6413, 0.2256, 0.6619], ["Al", 0.5274, 0.2188, 0.775], ["O", 0.1198, 0.1447, 0.9842], ["Hf", 0.3139, 0.43, 0.8046], ["O", 0.473, 0.38, 0.777], ["Al", 0.4402, 0.2289, 0.581], ["O", 0.019, 0.6672, 0.8766], ["Hf", 0.8212, 0.2354, 0.7504], ["Al", 0.0794, 0.7728, 0.9125], ["O", 0.7546, 0.7979, 0.7892], ["O", 0.3124, 0.6174, 0.8106], ["O", 0.2305, 0.7194, 0.4775], ["O", 0.2644, 0.7096, 0.7224], ["O", 0.7594, 0.998, 0.5367], ["O", 0.5273, 0.6402, 0.7724], ["O", 0.6171, 0.268, 0.7261], ["Al", 0.933, 0.2886, 0.9189], ["O", 0.2603, 0.9665, 0.8585], ["O", 0.2749, 0.2151, 0.906], ["Al", 0.1032, 0.3578, 0.7403], ["O", 0.2138, 0.9689, 0.5387], ["O", 0.571, 0.9912, 0.4762], ["O", 0.5901, 0.7845, 0.5354], ["Hf", 0.7536, 0.9856, 0.8103], ["Hf", 0.166, 0.131, 0.5265], ["Al", 0.1521, 0.627, 0.5118], ["Al", 0.394, 0.0882, 0.6989], ["O", 0.2333, 0.4655, 0.745], ["O", 0.7265, 0.477, 0.9447], ["Hf", 0.8582, 0.9674, 0.9067], ["O", 0.6102, 0.6408, 0.987], ["O", 0.437, 0.1806, 0.8246], ["Al", 0.0492, 0.7292, 0.6097], ["O", 0.795, 0.8411, 0.865], ["O", 0.135, 0.1174, 0.4545], ["O", 0.1895, 0.0102, 0.7783], ["Al", 0.011, 0.4649, 0.6437], ["O", 0.6252, 0.314, 0.8735], ["O", 0.4979, 0.3061, 0.6274], ["O", 0.996, 0.1456, 0.5398], ["O", 0.427, 0.5206, 0.693], ["O", 0.5786, 0.937, 0.8125], ["O", 0.1328, 0.7146, 0.5599], ["Hf", 0.5397, 0.7563, 0.5916], ["O", 0.7815, 0.1958, 0.4821], ["O", 0.8138, 0.8628, 0.6844], ["O", 0.2966, 0.2115, 0.6838], ["O", 0.893, 0.2579, 0.8131], ["O", 0.8146, 0.0432, 0.7521], ["O", 0.2343, 0.7366, 0.8985], ["Al", 0.1086, 0.1527, 0.7873], ["O", 0.3712, 0.8089, 0.5926], ["O", 0.0406, 0.918, 0.8879], ["O", 0.653, 0.5871, 0.8607], ["O", 0.421, 0.3628, 0.55], ["Al", 0.3729, 0.6976, 0.7662], ["O", 0.3782, 0.3943, 0.8656], ["O", 0.1619, 0.4965, 0.8494], ["Hf", 0.6062, 0.7279, 0.8254], ["O", 0.4822, 0.2746, 0.9503], ["O", 0.2846, 0.4369, 0.6269], ["O", 0.7725, 0.1447, 0.617], ["Al", 0.6798, 0.0447, 0.5832], ["O", 0.6681, 0.6869, 0.6377], ["Al", 0.2271, 0.8847, 0.7373], ["Al", 0.1118, 0.9405, 0.8265], ["Al", 0.6957, 0.4586, 0.8907], ["Al", 0.7529, 0.2422, 0.846], ["O", 0.4358, 0.0954, 0.7535], ["Al", 0.1892, 0.6638, 0.848], ["Hf", 0.4051, 0.9976, 0.8129], ["O", 0.9813, 0.4405, 0.7624], ["O", 0.1203, 0.6328, 0.9897], ["Hf", 0.2447, 0.5508, 0.6884], ["O", 0.9427, 0.6962, 0.7585], ["O", 0.2375, 0.9786, 0.9465], ["O", 0.4462, 0.4596, 0.4658], ["O", 0.28, 0.971, 0.6916], ["O", 0.2602, 0.4673, 0.9576], ["O", 0.3592, 0.8562, 0.7722], ["O", 0.6331, 0.4426, 0.6699], ["Al", 0.7738, 0.8148, 0.6341], ["O", 0.7734, 0.0874, 0.8667], ["O", 0.8403, 0.3669, 0.8801], ["Hf", 0.4648, 0.2183, 0.8887], ["O", 0.624, 0.6222, 0.4452], ["O", 0.1025, 0.6044, 0.643], ["O", 0.2701, 0.1964, 0.5821], ["O", 0.0646, 0.3222, 0.889], ["O", 0.0427, 0.5461, 0.4829], ["O", 0.9573, 0.1267, 0.9195], ["O", 0.4701, 0.5684, 0.6012], ["O", 0.0621, 0.1094, 0.6488], ["Hf", 0.3778, 0.8744, 0.9063], ["Al", 0.2295, 0.8483, 0.5736], ["O", 0.8661, 0.5075, 0.6452], ["O", 0.1379, 0.8654, 0.6219], ["Hf", 0.5962, 0.4732, 0.7366], ["O", 0.9854, 0.7993, 0.9565], ["O", 0.5433, 0.1168, 0.573], ["O", 0.0717, 0.8956, 0.7122], ["O", 0.7714, 0.9584, 0.96], ["O", 0.3788, 0.8775, 0.4448], ["Hf", 0.2308, 0.3951, 0.9023], ["Al", 0.6688, 0.8916, 0.5046], ["Hf", 0.9259, 0.7416, 0.8252], ["O", 0.833, 0.2422, 0.6855], ["Al", 0.1312, 0.9674, 0.6647], ["O", 0.1104, 0.3989, 0.6843], ["O", 0.1213, 0.7784, 0.8158], ["O", 0.0259, 0.2073, 0.7429], ["Al", 0.7392, 0.5689, 0.6651], ["O", 0.7651, 0.8052, 0.4722], ["O", 0.657, 0.9037, 0.6098], ["O", 0.4492, 0.8117, 0.9603]]}, "structure_after_r2scan": {"lattice_angstrom": [[10.88, 0.0, 0.0], [0.0, 10.88, 0.0], [0.0, 0.0, 31.474]], "sites_fractional": [["Si", 0.0232, 0.0183, 0.4317], ["Si", 0.2345, 0.2229, 0.433], ["Si", 0.9912, 0.4882, 0.4374], ["Si", 0.2801, 0.7686, 0.4319], ["Si", 0.495, 0.9659, 0.4318], ["Si", 0.7964, 0.2683, 0.4363], ["Si", 0.5259, 0.5185, 0.4269], ["Si", 0.7264, 0.7264, 0.4296], ["Si", 0.1293, 0.3758, 0.3927], ["Si", 0.3867, 0.1219, 0.3929], ["Si", 0.1303, 0.8721, 0.3911], ["Si", 0.3809, 0.6267, 0.387], ["Si", 0.6395, 0.3675, 0.3924], ["Si", 0.8875, 0.1299, 0.3881], ["Si", 0.6277, 0.8679, 0.3847], ["Si", 0.8819, 0.6239, 0.3919], ["Si", 0.0064, 0.2555, 0.345], ["Si", 0.2528, 0.0022, 0.3473], ["Si", 0.0011, 0.7512, 0.3471], ["Si", 0.2516, 0.4997, 0.3467], ["Si", 0.5049, 0.2518, 0.3478], ["Si", 0.7543, 0.0029, 0.3462], ["Si", 0.4997, 0.7502, 0.3427], ["Si", 0.7549, 0.4994, 0.347], ["Si", 0.125, 0.125, 0.3025], ["Si", 0.375, 0.375, 0.3025], ["Si", 0.125, 0.625, 0.3025], ["Si", 0.375, 0.875, 0.3025], ["Si", 0.625, 0.125, 0.3025], ["Si", 0.875, 0.375, 0.3025], ["Si", 0.625, 0.625, 0.3025], ["Si", 0.875, 0.875, 0.3025], ["Si", 0.0, 0.0, 0.2593], ["Si", 0.25, 0.25, 0.2593], ["Si", 0.0, 0.5, 0.2593], ["Si", 0.25, 0.75, 0.2593], ["Si", 0.5, 0.0, 0.2593], ["Si", 0.75, 0.25, 0.2593], ["Si", 0.5, 0.5, 0.2593], ["Si", 0.75, 0.75, 0.2593], ["Si", 0.125, 0.375, 0.216], ["Si", 0.375, 0.125, 0.216], ["Si", 0.125, 0.875, 0.216], ["Si", 0.375, 0.625, 0.216], ["Si", 0.625, 0.375, 0.216], ["Si", 0.875, 0.125, 0.216], ["Si", 0.625, 0.875, 0.216], ["Si", 0.875, 0.625, 0.216], ["Si", 0.0, 0.25, 0.1728], ["Si", 0.25, 0.0, 0.1728], ["Si", 0.0, 0.75, 0.1728], ["Si", 0.25, 0.5, 0.1728], ["Si", 0.5, 0.25, 0.1728], ["Si", 0.75, 0.0, 0.1728], ["Si", 0.5, 0.75, 0.1728], ["Si", 0.75, 0.5, 0.1728], ["Si", 0.125, 0.125, 0.1296], ["Si", 0.375, 0.375, 0.1296], ["Si", 0.125, 0.625, 0.1296], ["Si", 0.375, 0.875, 0.1296], ["Si", 0.625, 0.125, 0.1296], ["Si", 0.875, 0.375, 0.1296], ["Si", 0.625, 0.625, 0.1296], ["Si", 0.875, 0.875, 0.1296], ["Si", 0.9973, 0.9998, 0.0871], ["Si", 0.253, 0.2497, 0.0859], ["Si", 0.992, 0.5035, 0.0857], ["Si", 0.2476, 0.7543, 0.0857], ["Si", 0.4931, 0.0026, 0.086], ["Si", 0.7473, 0.2546, 0.0854], ["Si", 0.4947, 0.5009, 0.0855], ["Si", 0.7495, 0.7497, 0.0853], ["Si", 0.1242, 0.3779, 0.0463], ["Si", 0.3695, 0.1226, 0.0385], ["Si", 0.1182, 0.8776, 0.0418], ["Si", 0.3679, 0.6271, 0.042], ["Si", 0.6164, 0.3764, 0.0407], ["Si", 0.8714, 0.1216, 0.0444], ["Si", 0.6175, 0.875, 0.0449], ["Si", 0.8614, 0.6191, 0.038], ["Si", 0.015, 0.2361, 0.0065], ["Si", 0.2142, 0.023, 0.9961], ["Si", 0.0101, 0.7318, 0.0009], ["Si", 0.2167, 0.5244, 0.0015], ["Si", 0.5186, 0.2275, 0.9974], ["Si", 0.722, 0.0174, 0.0034], ["Si", 0.508, 0.7398, 0.0009], ["Si", 0.7032, 0.5222, 0.9938], ["O", 0.9481, 0.9153, 0.8026], ["Al", 0.3558, 0.394, 0.5012], ["Hf", 0.1346, 0.0781, 0.9001], ["Hf", 0.1902, 0.2586, 0.6375], ["O", 0.459, 0.0212, 0.89], ["O", 0.9088, 0.7343, 0.6061], ["O", 0.2046, 0.2837, 0.7913], ["Al", 0.5151, 0.4604, 0.6414], ["Al", 0.3493, 0.4796, 0.5776], ["O", 0.0804, 0.0975, 0.839], ["O", 0.9985, 0.3274, 0.6253], ["O", 0.6821, 0.175, 0.7965], ["O", 0.8871, 0.3843, 0.4482], ["O", 0.2657, 0.5066, 0.5304], ["Al", 0.8694, 0.5394, 0.7504], ["Hf", 0.901, 0.8599, 0.7339], ["Al", 0.8713, 0.0871, 0.5083], ["O", 0.4592, 0.7819, 0.8582], ["O", 0.6278, 0.1261, 0.9883], ["Al", 0.916, 0.1883, 0.6397], ["O", 0.7678, 0.3997, 0.7535], ["O", 0.2694, 0.2654, 0.4843], ["Hf", 0.973, 0.4267, 0.8348], ["O", 0.855, 0.5546, 0.814], ["O", 0.717, 0.6043, 0.7261], ["O", 0.9447, 0.3175, 0.9706], ["O", 0.9533, 0.987, 0.4751], ["O", 0.5361, 0.0761, 0.6707], ["Hf", 0.6408, 0.2144, 0.6631], ["Al", 0.5274, 0.2097, 0.7749], ["O", 0.1174, 0.1386, 0.9825], ["Hf", 0.3278, 0.4224, 0.8066], ["O", 0.4903, 0.375, 0.7821], ["Al", 0.4408, 0.222, 0.5819], ["O", 0.0081, 0.642, 0.8733], ["Hf", 0.835, 0.2226, 0.7512], ["Al", 0.067, 0.752, 0.9101], ["O", 0.7529, 0.7918, 0.7877], ["O", 0.3116, 0.6102, 0.8115], ["O", 0.2343, 0.7159, 0.4767], ["O", 0.273, 0.7013, 0.721], ["O", 0.7595, 0.9962, 0.5355], ["O", 0.523, 0.6314, 0.7752], ["O", 0.5947, 0.2657, 0.7234], ["Al", 0.9287, 0.2782, 0.9188], ["O", 0.2537, 0.9539, 0.8577], ["O", 0.2681, 0.2036, 0.9036], ["Al", 0.1221, 0.3562, 0.7456], ["O", 0.2133, 0.9658, 0.5381], ["O", 0.5711, 0.9879, 0.4749], ["O", 0.5923, 0.7805, 0.5343], ["Hf", 0.7523, 0.9752, 0.8093], ["Hf", 0.1668, 0.1279, 0.5252], ["Al", 0.1587, 0.6203, 0.5107], ["Al", 0.3965, 0.0789, 0.6986], ["O", 0.2581, 0.4621, 0.7453], ["O", 0.7187, 0.4661, 0.9466], ["Hf", 0.8555, 0.9547, 0.9063], ["O", 0.6097, 0.6383, 0.9859], ["O", 0.4428, 0.1696, 0.8246], ["Al", 0.0621, 0.717, 0.6098], ["O", 0.7902, 0.8297, 0.8635], ["O", 0.1368, 0.1149, 0.4532], ["O", 0.1846, 0.9969, 0.7772], ["Al", 0.0134, 0.4644, 0.6559], ["O", 0.6214, 0.3001, 0.8739], ["O", 0.5073, 0.3035, 0.6266], ["O", 0.9976, 0.147, 0.5391], ["O", 0.4455, 0.5098, 0.6897], ["O", 0.5785, 0.9269, 0.8121], ["O", 0.1438, 0.7065, 0.5598], ["Hf", 0.5452, 0.75, 0.5903], ["O", 0.7831, 0.1949, 0.4807], ["O", 0.8251, 0.8502, 0.6801], ["O", 0.302, 0.2, 0.6789], ["O", 0.8898, 0.2679, 0.8144], ["O", 0.8152, 0.0313, 0.7506], ["O", 0.2241, 0.7236, 0.8968], ["Al", 0.1212, 0.1443, 0.7876], ["O", 0.3789, 0.8087, 0.5912], ["O", 0.035, 0.9013, 0.8854], ["O", 0.643, 0.5741, 0.8627], ["O", 0.4247, 0.3543, 0.5499], ["Al", 0.3724, 0.6911, 0.7679], ["O", 0.3787, 0.3825, 0.8675], ["O", 0.1633, 0.4823, 0.8476], ["Hf", 0.6067, 0.7172, 0.8268], ["O", 0.475, 0.2666, 0.9499], ["O", 0.2802, 0.4291, 0.6253], ["O", 0.7736, 0.1392, 0.6156], ["Al", 0.6811, 0.0384, 0.5827], ["O", 0.6823, 0.6704, 0.6354], ["Al", 0.2289, 0.8773, 0.7368], ["Al", 0.1067, 0.9287, 0.8258], ["Al", 0.6854, 0.4463, 0.8933], ["Al", 0.7518, 0.2343, 0.846], ["O", 0.4349, 0.0865, 0.7533], ["Al", 0.187, 0.6503, 0.8462], ["Hf", 0.4067, 0.9867, 0.8152], ["O", 0.0092, 0.4483, 0.7699], ["O", 0.1159, 0.6298, 0.9857], ["Hf", 0.2613, 0.5404, 0.6884], ["O", 0.943, 0.6909, 0.7553], ["O", 0.2345, 0.9694, 0.9461], ["O", 0.4499, 0.4557, 0.4653], ["O", 0.2819, 0.9625, 0.6909], ["O", 0.2565, 0.4626, 0.9562], ["O", 0.3576, 0.8491, 0.7727], ["O", 0.659, 0.4367, 0.6669], ["Al", 0.7848, 0.7998, 0.6304], ["O", 0.775, 0.0774, 0.8648], ["O", 0.8319, 0.3615, 0.8823], ["Hf", 0.4605, 0.2061, 0.8894], ["O", 0.6248, 0.6209, 0.4442], ["O", 0.1086, 0.5956, 0.6451], ["O", 0.2682, 0.194, 0.5819], ["O", 0.0569, 0.322, 0.8893], ["O", 0.0482, 0.5406, 0.4815], ["O", 0.955, 0.1152, 0.9177], ["O", 0.4752, 0.562, 0.5994], ["O", 0.0618, 0.1042, 0.6474], ["Hf", 0.3699, 0.86, 0.9061], ["Al", 0.2349, 0.8442, 0.5724], ["O", 0.8963, 0.5209, 0.6863], ["O", 0.1411, 0.8597, 0.6207], ["Hf", 0.5967, 0.4641, 0.7364], ["O", 0.9737, 0.7887, 0.9535], ["O", 0.5411, 0.1063, 0.5743], ["O", 0.0738, 0.8882, 0.7106], ["O", 0.7664, 0.9548, 0.9589], ["O", 0.3791, 0.8761, 0.4433], ["Hf", 0.2261, 0.3844, 0.9023], ["Al", 0.6699, 0.8892, 0.5028], ["Hf", 0.9188, 0.7308, 0.8219], ["O", 0.83, 0.223, 0.6864], ["Al", 0.1339, 0.9619, 0.6639], ["O", 0.1256, 0.391, 0.6889], ["O", 0.1153, 0.7652, 0.8152], ["O", 0.0293, 0.2091, 0.7463], ["Al", 0.7492, 0.5728, 0.6727], ["O", 0.7665, 0.8036, 0.4706], ["O", 0.6683, 0.8922, 0.6078], ["O", 0.4476, 0.8027, 0.9588]]}, "definitions": "The barrier for holes is the channel's valence edge less the insulator's, and that for electrons is the insulator's conduction edge less the channel's. By our own rule, the glass's valence edge passes over one filled level for every 20 anions, which in oxides usually puts it 0.2 to 0.7 eV under the highest, and with nitrogen can put it further. Its conduction edge passes over up to as many empty levels that are spread over fewer than ten atoms.", "run_times": ["r²SCAN and HSE06 on the channel's crystal in our DFT code (8 atoms): 26 s on 16 vCPUs (Intel Xeon).", "melt, quench and vibrations of the glass with PET-MAD, 6 runs (108 atoms): 1,012 to 2,528 s each on 4 vCPUs (AMD EPYC, Intel Xeon).", "r²SCAN relaxation of the glass in our DFT code, 6 runs (108 atoms): 90 to 277 s each on 16 vCPUs (AMD EPYC, Intel Xeon).", "levels of the glass in our DFT code, once with HSE06 and twice with dielectric-dependent PBE0, 6 runs (108 atoms): 257 to 540 s each on 16 vCPUs (AMD EPYC, Intel Xeon).", "melt and quench of the insulator on the channel with PET-MAD, 10 runs (231 atoms): 638 to 1,992 s each on 16 vCPUs (AMD EPYC, Intel Xeon).", "r²SCAN relaxation of the stack in our DFT code, 10 runs (231 atoms): 104 to 374 s each on 16 vCPUs (AMD EPYC, Intel Xeon)."]}